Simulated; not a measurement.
{"formula": "Np2Tc3Ge4", "space_group": "P2_1/c", "property": "magnetic ground state among collinear orders", "method": {"name": "r²SCAN", "program": "dft", "known_error": "On compounds of Ce, Yb and the actinides in our tests, it told rightly whether a magnet has a net moment or is an antiferromagnet in 29 of 41, and gave moments to 30 of 43 that have no magnetic order."}, "notes": ["The moments are spins alone, and a site's is that within a sphere whose radius is about 0.4 of its atom's shortest bond.", "A label such as Tc1 counts that element's sites, in the structure's order.", "The values with spin–orbit coupling rest on a further run, with no atom moved and the spins started along c. All the others leave it out. A small change in an actinide's spin doesn't show that the coupling matters little.", "The polarisation is averaged over about 0.1 eV.", "A partly filled 5f shell has several states in r²SCAN, and a calculation can end in one that is up to 0.1 eV per atom above the lowest, with another gap and another ranking of the magnetic orders. In our tests, r²SCAN's volumes for metals with moments on uranium, plutonium or americium ran from 6% too small to 15% too large.", "The moments on neptunium are the spins alone, without the orbital moment, which opposes the spin and is usually as large or larger. The real moments on neptunium, and their order, may be quite different, and in many such metals they vanish.", "DFT can miss strong correlation in the 5f bands of neptunium, so the real states at the Fermi level may be quite different.", "r²SCAN can give a metal moments that are too large, or that the real one lacks, and can choose the wrong order."], "caution": "Some of these results are doubtful; see the notes after them.", "values": {"magnetic_order": "ferromagnetic", "kind_of_order_is_decided_in_this_method": false, "net_moment_μB_per_formula_unit": 6.76, "magnetisation_T": 0.49, "site_moments_μB": {"Np": 3.51, "Tc1": -0.18, "Tc2": -0.35}, "spin_polarisation_at_fermi_level_percent": 39, "with_spin_orbit": {"sizes_of_spin_moments_μB": {"Np": 3.3, "Tc": {"from": 0.17, "to": 0.34}}, "net_spin_moment_μB_per_formula_unit": 6.33}, "without_it_on_the_same_k_points": {"sizes_of_spin_moments_μB": {"Np": 3.51, "Tc": {"from": 0.18, "to": 0.36}}, "net_spin_moment_μB_per_formula_unit": 6.71}, "list_of_orders": [{"order": "parallel spins", "energy_meV_per_magnetic_atom": 0}, {"order": "spins opposed in none of the Np–Np pairs at 3.55 Å, all at 3.88 Å and all at 4.29 Å", "energy_meV_per_magnetic_atom": 3.7}, {"order": "spins opposed in none of the Np–Np pairs at 3.55 Å, all at 3.88 Å and none at 4.29 Å", "energy_meV_per_magnetic_atom": 14.9}, {"order": "spins opposed in all of the Np–Np pairs at 3.55 Å, none at 3.88 Å and none at 4.29 Å", "energy_meV_per_magnetic_atom": 19.0}]}, "structure": {"cell": {"a": 6.957, "b": 8.268, "c": 5.771, "beta": 103.91}, "sites": [["Np", "4e", 0.2531, 0.0579, 0.5783], ["Tc", "2a", 0, 0, 0], ["Tc", "4e", 0.3879, 0.7079, 0.6147], ["Ge", "4e", 0.0809, 0.7504, 0.2742], ["Ge", "4e", 0.3724, 0.0966, 0.1199]], "relaxed_in": "r²SCAN", "starting_structure": "a calculated one from the Materials Project"}, "ground_state": {"method": "r²SCAN", "program": "dft", "energy_above_hull_meV_per_atom": 0}, "notes_on_the_results": {"notes": ["By their coarse meshes of k-points, the list's energies can be several meV off.", "The magnetic order is undecided, since the lowest states are too close to rank with confidence. One of them has opposed spins and no net moment, and the values are for another. The opposed moments on Tc are too small to count in the order's name, and over 0.5 μB they would make it ferrimagnetic.", "This is the lowest state found from 15 collinear starts. The list's distances and energies, per Np, are from rougher runs with fewer k-points, on the structure relaxed from parallel spins. With the two compared states relaxed and with the full k-points, the best other state lies 3.2 meV per Np higher. The list leaves out further states, from +20 up."]}}